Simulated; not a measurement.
{"formula": "Li8PtO6", "space_group": "R-3", "property": "Seebeck coefficient against doping and temperature", "of": {"carriers": "holes"}, "method": {"name": "Boltzmann equation at a constant relaxation time, on HSE06's bands with spin–orbit coupling, as our own script fitted them to its levels and r²SCAN's", "program": "The DFT code and BoltzTraP2 26.3.1", "known_error": "In our only tests with gaps over 1 eV in r²SCAN, on three oxides and TiCoSb, whose gaps reach 2.2 eV, it fell short of all 14 measured coefficients, typically by a third."}, "notes": ["BoltzTraP2 interpolated the bands from 118 k-points that symmetry leaves distinct, and misses further points near the edges by about 1 meV.", "Each mass is that of one parabolic band with as many holes and the same conductivity or Seebeck coefficient.", "The values without an axis are for grains of all orientations side by side.", "While one sign of carrier conducts, the coefficient depends on how the relaxation time changes with energy, and not on its length. The second set of values has scattering in proportion to the density of states, which in doped crystals missed measurements by more, nearly always falling short, and sometimes had the wrong sign.", "Doping only moves the Fermi level in the static crystal's bands, which is crude at 10²¹ per cm³. Phonon drag and polarons are left out, and whether the crystal can be so doped or so heated isn't calculated.", "The remaining notes are on the crystal's structure and ground state.", "In our tests on compounds of Rh, Ir, Pd, Pt or Au with oxygen or a halogen, the gap in r²SCAN was typically 30 to 50% narrower than HSE06's, which may itself be too wide."], "caution": "Some of these results are doubtful; see the notes after them.", "structure": {"cell": {"a": 5.391, "c": 14.95}, "sites": [["Li", "6c", 0, 0, 0.3424], ["Li", "18f", 0.0172, 0.3158, 0.2158], ["Pt", "3a", 0, 0, 0], ["O", "18f", 0.0122, 0.3168, 0.0803]], "relaxed_in": "r²SCAN", "starting_structure": "a calculated one from the Materials Project"}, "values": {"net_doping_per_cm3": [1e+18, 1e+19, 1e+20, 1e+21], "seebeck_coefficient_microvolt_per_K": {"300 K": [787, 589, 390, 194], "600 K": [822, 623, 425, 223], "900 K": [832, 634, 435, 233]}, "seebeck_coefficient_with_scattering_by_density_of_states_microvolt_per_K": {"300 K": [748, 550, 353, 165], "600 K": [816, 617, 419, 221], "900 K": [837, 639, 440, 240]}, "seebeck_coefficient_by_axis_microvolt_per_K": {"a": {"300 K": [779, 580, 382, 185], "600 K": [815, 616, 418, 216], "900 K": [827, 629, 430, 228]}, "c": {"300 K": [799, 601, 403, 206], "600 K": [831, 632, 434, 232], "900 K": [839, 640, 442, 239]}}, "conductivity_over_relaxation_time_1e18_per_ohm_m_s": {"300 K": [0.004, 0.04, 0.39, 3.6], "600 K": [0.0025, 0.025, 0.25, 2.4], "900 K": [0.0018, 0.018, 0.18, 1.7]}, "conductivity_over_relaxation_time_by_axis_1e18_per_ohm_m_s": {"a": {"300 K": [0.0036, 0.036, 0.35, 3.2], "600 K": [0.0021, 0.021, 0.21, 2.0], "900 K": [0.0015, 0.015, 0.15, 1.4]}, "c": {"300 K": [0.0048, 0.048, 0.47, 4.5], "600 K": [0.0033, 0.033, 0.33, 3.1], "900 K": [0.0025, 0.025, 0.25, 2.4]}}, "fermi_level_below_the_valence_band_top_eV": {"300 K": [-0.18, -0.12, -0.06, 0.0], "600 K": [-0.42, -0.3, -0.18, -0.06], "900 K": [-0.66, -0.48, -0.3, -0.12]}, "conductivity_mass_in_electron_masses": {"300 K": [7.1, 7.1, 7.2, 7.8], "600 K": [11, 11, 11, 12], "900 K": [15, 15, 16, 16]}, "seebeck_mass_in_electron_masses": {"300 K": [9.7, 9.7, 9.7, 9.1], "600 K": [6.3, 6.3, 6.3, 5.9], "900 K": [4.6, 4.6, 4.6, 4.2]}, "highest_power_factor_over_relaxation_time_1e10_W_per_m_K2_s": {"300 K": 14, "600 K": 12, "900 K": 9.3}, "doping_at_that_power_factor_per_cm3": {"300 K": 1e+21, "600 K": 1e+21, "900 K": 1e+21}, "seebeck_coefficient_at_that_power_factor_microvolt_per_K": {"300 K": 194, "600 K": 223, "900 K": 233}, "gap_of_these_bands_eV": 4.01}, "ground_state": {"method": "r²SCAN", "program": "dft", "energy_above_hull_meV_per_atom": 0, "magnetic_order": "none"}, "notes_on_the_results": {"notes": ["The holes are so heavy that they may hop rather than move in bands, which the calculation assumes.", "The bands are r²SCAN's, corrected by a fit to HSE06's own levels at 44 k-points. Near the edges the fit misses a point that is left out of it by about 1 meV, on average.", "The bands have a gap of 4.01 eV, against a gap of 2.64 eV in r²SCAN with spin–orbit coupling.", "Within 0.3 eV of their top, the valence bands have maxima at the zone-boundary point k = (0, 0.5, 1) (3 valleys). Here k is in the reciprocal axes of the conventional cell. Valleys with a barrier of under 15 meV between them count as one.", "The highest power factor is sought among the dopings of 10¹⁷ to 10²¹ per cm³ that give the coefficient the carriers' own sign, and leave the Fermi level within 0.5 eV of the gap. At 300, 600 and 900 K it is still rising at one of those limits."]}, "run_times": {"this_property": ["r²SCAN+SOC single point with band energies, 4 runs (15 atoms, 81 k-points): from 7 s (bands at 11 k-points) to 12 s (bands at 71 k-points) on 16 vCPUs (AMD EPYC), summing to 40 s.", "Gaussian-process model of a hybrid's correction to the bands, 3 runs: 1 s each on 4 vCPUs (Intel Xeon), summing to 3 s.", "HSE06+SOC single point with band energies, 2 runs (15 atoms, 50 k-points, light settings): 66 s (bands at 15 k-points) and 80 s (bands at 19 k-points) on 16 vCPUs (AMD EPYC).", "BoltzTraP2, band interpolation and Boltzmann transport (15 atoms, 5 bands, 118 irreducible k-points): 5 s on 4 vCPUs (Intel Xeon).", "BoltzTraP2, band interpolation and search for valleys (15 atoms, 5 bands, 118 irreducible k-points): 2 s on 4 vCPUs (Intel Xeon).", "Together these used 50 vCPU-minutes."]}}